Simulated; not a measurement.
{"formula": "In2SnO5", "space_group": "Pnma", "property": "refractive index and optical absorption", "method": {"name": "r²SCAN by independent particles, moved to HSE06's gap, without excitons, local fields, phonons or spin–orbit coupling", "program": "dft", "known_error": "In our tests on 54 crystals with direct gaps over 1.2 eV, it missed the refractive index measured below the gap by 3% on average, while Abbe numbers were about a quarter too high, and absorption near the edge was often only half the measured."}, "notes": ["The onsets share the error of HSE06's gap. In our tests on 31 oxides and halides of Zn, Cd, Ga, In, Ge, Sn or Sb, HSE06's gap was nearly always narrower than the measured one, by 0.55 eV on average.", "The remaining notes are on the crystal's structure and ground state.", "The gap of an oxide of Zn, Cd, In or tetravalent Sn in r²SCAN is often half the real one."], "structure": {"cell": {"a": 7.239, "b": 3.675, "c": 15.129}, "sites": [["In", "4c", 0.0914, 0.25, 0.092], ["In", "4c", 0.1479, 0.25, 0.7395], ["Sn", "4c", 0.1214, 0.25, 0.4269], ["O", "4c", 0.3033, 0.25, 0.3273], ["O", "4c", 0.3568, 0.25, 0.5078], ["O", "4c", 0.3862, 0.25, 0.1528], ["O", "4c", 0.4101, 0.25, 0.6838], ["O", "4c", 0.4263, 0.25, 0.9588]], "relaxed_in": "r²SCAN", "starting_structure": "a calculated one from the Alexandria database"}, "values": {"refractive_index_at_long_wavelengths": 2.01, "electronic_permittivity": 4.06, "refractive_index_at_589_nm": 2.08, "refractive_index_at_589_nm_by_polarisation": {"along a": 2.06, "along b": 2.09, "along c": 2.08}, "birefringence_at_long_wavelengths": 0.033, "birefringence_at_589_nm": 0.033, "abbe_number": null, "onset_of_direct_absorption_at_1_per_μm_eV": 3.04, "onset_above_band_gap_eV": 0.52, "onset_of_direct_absorption_at_10_per_μm_eV": 3.91, "direct_absorption_at_589_nm_per_μm": 0, "efficiency_of_an_ideal_solar_cell_0.5_μm_thick_by_direct_absorption_percent": 3.5}, "ground_state": {"method": "r²SCAN", "program": "dft", "energy_above_hull_meV_per_atom": 77, "magnetic_order": "none"}, "notes_on_the_results": {"notes": ["Every transition is moved up by 0.93 eV, which makes the least direct gap 2.65 eV, as in HSE06. The band gap in HSE06 is 2.51 eV, and without phonons nothing is absorbed between the two.", "The transition across r²SCAN's least direct gap, at Γ, is forbidden or nearly so: its Kane energy 2|p|²/m is under 0.01 eV. The first transition at that point whose mean Kane energy is 1 eV or more lies 0.34 eV higher.", "Direct absorption that is under 1 per μm, but can still matter in a thick piece, begins at the least direct gap of 2.65 eV.", "Some polarisation reaches 1 per μm at 2.98 eV, and at 3.46 eV all of them do, a spread of 0.48 eV. By axis, it is first reached at 3.13 eV along a, 3.46 eV along b and 2.98 eV along c.", "Up to 10 eV, the mean ε₂, smoothed by 0.1 eV, has a peak of 3.7 at 8.4 eV.", "The mean index rises by 0.0574 from 656 to 486 nm, for an Abbe number of 18.8, which doesn't count, since the crystal absorbs at or near those wavelengths.", "Sunlight (AM1.5G) offers 6.1 mA/cm² above the band gap of 2.51 eV, of which a film 500 nm thick on a mirror, with no reflection at its front, absorbs 1.7 by direct transitions. With only the radiative loss of a perfect absorber with that gap, a film's efficiency would be 3.5%."]}, "run_times": {"this_property": ["HSE06 single point with band energies (32 atoms, 24 k-points, bands at 4 k-points): 64 s on 16 vCPUs (AMD EPYC).", "r²SCAN single point with independent-particle optics (32 atoms, 40 k-points, 230 bands, k·p interpolation between the k-points): 2.4 min on 4 vCPUs (AMD EPYC).", "r²SCAN single point with independent-particle optics (32 atoms, 40 k-points, 1 k-point for the optics, 45 empty bands): 46 s on 4 vCPUs (AMD EPYC).", "Together these used 30 vCPU-minutes."]}}